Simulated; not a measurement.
{"formula": "RuIrGaAl", "space_group": "Pmmm", "property": "Bader charges", "method": {"name": "r²SCAN, with Bader's analysis of the density", "program": "our DFT code", "known_error": "In our tests on over 100 crystals, our DFT code's and VASP's mean charges of an element differed by 0.01 e in the median, and by about 0.3 e at most, in perchlorates, where our DFT code's match a calculation with all the electrons."}, "notes": ["A Bader charge is not an oxidation state: in a salt it's usually smaller, and in an alloy it also counts how the atoms share the space.", "Our own script averages the atoms' charges, and gives any maximum of the density on a bond between two like atoms of a non-metal or metalloid to those atoms.", "Electrons between the atoms, as in an electride, count as an atom's unless the density has a maximum there.", "The values leave out spin–orbit coupling."], "structure": {"cell": {"a": 3.002, "b": 4.218, "c": 4.244}, "sites": [["Ru", "1a", 0, 0, 0], ["Ir", "1g", 0, 0.5, 0.5], ["Ga", "1f", 0.5, 0.5, 0], ["Al", "1d", 0.5, 0, 0.5]], "relaxed_in": "r²SCAN", "starting_structure": "a calculated one from the Alexandria database"}, "values": {"mean_charges_e": {"Ru": -1.16, "Ir": -1.74, "Ga": 0.71, "Al": 2.19}, "mean_basin_volumes_Å3": {"Ru": 18.2, "Ir": 20.8, "Ga": 10.1, "Al": 4.5}}, "ground_state": {"method": "r²SCAN", "program": "our DFT code", "energy_above_hull_meV_per_atom": 24, "magnetic_order": "none"}, "run_times": {"this_property": ["Our DFT code, r²SCAN single point with Bader charges (4 atoms, 3,872 k-points): 28 s on 4 vCPUs (Intel Xeon)."]}}